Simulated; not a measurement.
{"formula": "CeAgTeSe", "space_group": "R-3m", "property": "electric field gradients and quadrupole couplings", "method": {"name": "r²SCAN+rVV10", "program": "dft", "known_error": "In our tests on 74 crystals, none a known magnet or with a U, 83 quadrupole couplings lay typically 10% from the measured ones, but small ones can be far off, and in four salts with nearly degenerate d orbitals Fe's Mössbauer splittings were mostly 1.6 to 3 times too large."}, "notes": ["The gradients are for atoms at rest. Vzz is the tensor's principal value of largest size.", "Spin–orbit coupling is left out, which can move the gradients at and beside Ce and Te. In our tests it moved some heavy elements' by next to nothing, and Bi's in Bi₂Se₃ by over half.", "The gradients are those of the magnetic state, whose order, uneven filling of the orbitals or slight distortion can give a site a gradient or an asymmetry that the structure's symmetry forbids. Where it makes a site's atoms differ, the largest is given.", "The remaining notes are on the crystal's structure and ground state.", "r²SCAN leaves the 4f electron of trivalent Ce at the Fermi level, which can make an insulator a metal. A partly filled 4f shell has several states in r²SCAN, and a calculation can end in one that is up to 0.1 eV per atom above the lowest.", "r²SCAN+rVV10 can choose the wrong magnetic order, or give one to a crystal that really has none."], "caution": "The crystal's structure or ground state is in some doubt; see the notes after the results.", "structure": {"cell": {"a": 4.735, "c": 35.374}, "sites": [["Ag", "6c", 0, 0, 0.1938], ["Ce", "6c", 0, 0, 0.3897], ["Te", "6c", 0, 0, 0.1128], ["Se", "6c", 0, 0, 0.303]], "relaxed_in": "r²SCAN+rVV10", "starting_structure": "a calculated one from the Alexandria database"}, "values": {"sites": {"Ag": {"Vzz_1e21_V_per_m2": -0.87, "asymmetry": 0.0, "Vzz_axis": "along c (towards a neighbouring Te)"}, "Ce": {"Vzz_1e21_V_per_m2": null}, "Te": {"Vzz_1e21_V_per_m2": -1.72, "asymmetry": 0.0}, "Se": {"Vzz_1e21_V_per_m2": -0.64, "asymmetry": 0.04}}}, "ground_state": {"method": "r²SCAN+rVV10", "program": "dft", "energy_above_hull_meV_per_atom": 46, "magnetic_order": "antiferromagnetic", "kind_of_order_is_decided_in_this_method": false}, "notes_on_the_results": {"notes": ["In 10²¹ V/m², Vzz comes out as +5.81 (asymmetry 0.00) at Ce. That isn't given as a value, since the f shell may be partly filled, and this calculation can't be relied on for which of its orbitals are filled.", "By Löwdin's projections, Ag's d orbitals hold 9.91 electrons, and dxy + dx²−y² − (dxz + dyz)/2 − dz² is 0.00, with z along the axis of Vzz. These counts move charge from anions to cations, so they compare only between sites with like neighbours, and to about 0.03 electron. A positive imbalance makes Vzz more positive, but uneven p orbitals, which aren't counted, often outweigh it.", "The remaining notes are on the crystal's structure and ground state.", "The magnetic order is undecided, since the lowest states are too close to rank with confidence.", "Beside the open 4f shell of trivalent Ce, the gap in r²SCAN+rVV10 usually opens at the 4f levels, and one of this size was typically a third of HSE06's in our tests."]}, "run_times": {"this_property": ["r²SCAN+rVV10 single point with electric field gradients (16 atoms, 84 k-points, spin-polarised): 8.8 min on 16 vCPUs (Intel Xeon).", "r²SCAN+rVV10 single point (16 atoms, 84 k-points, spin-polarised): 9.0 min on 16 vCPUs (Intel Xeon).", "Together these used 4.7 vCPU-hours."]}}